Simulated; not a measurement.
{"formula": "RuGe", "space_group": "P2_13", "property": "relaxed structure and ground state", "method": {"name": "revPBE+D3", "program": "dft", "in_general": "The crystal is relaxed with density functional theory in a plane-wave PAW code, using revPBE+D3, with spin. That is revPBE, a GGA functional, with the D3(BJ) correction for dispersion forces. DFT starts from a learned potential's guess (PET-MAD or PET-OMat) where that lies near the starting structure, and from the starting structure too where the guess goes far. A few collinear magnetic orders are tried wherever a moment survives, and the relaxation keeps the starting symmetry unless such an order lowers it. All this is at 0 K, for perfectly ordered crystals, without zero-point energy, spin–orbit coupling or a Hubbard U."}, "structure": {"cell": {"a": 4.81}, "sites": [["Ru", "4a", 0.3675, 0.3675, 0.3675], ["Ge", "4a", 0.6615, 0.6615, 0.6615]], "relaxed_in": "revPBE+D3", "starting_structure": "a calculated one from the Materials Project", "before_relaxation": {"space_group": "P2_13", "cell": {"a": 4.857}, "sites": [["Ru", "4a", 0.3725, 0.3725, 0.3725], ["Ge", "4a", 0.664, 0.664, 0.664]]}}, "values": {"volume_Å3_per_atom": 13.91, "density_g_per_cm3": 10.37, "formation_energy_eV_per_atom": -0.382, "band_gap_eV": 0.15, "least_direct_gap_eV": 0.26, "magnetic_order": "none"}, "notes_on_the_results": {"notes": ["Relaxed RuGe: space group P2_13, 8 atoms in the primitive cell, 13.91 Å³ per atom, 10.37 g/cm³", "Neighbours: Ru has 7 Ge (1 at 2.45, 3 at 2.48 and 3 at 2.73 Å) and 6 Ru at 2.95 Å. Ge has 7 Ru (1 at 2.45, 3 at 2.48 and 3 at 2.73 Å). The shortest Ge–Ge distance is 2.99 Å.", "Formation energy: −0.382 eV per atom, from hcp Ru (space group P6_3/mmc) and Ge (space group Fd-3m).", "Magnetism: no moments survive from a start with parallel spins.", "Band gap (revPBE+D3): 0.15 eV, indirect, from a point near k = (0.18, 0.03, 0.01) to a point near k = (0.29, 0.25, 0). The least direct gap is 0.26 eV, at a point near k = (0.29, 0.21, 0). Here k is in the reciprocal axes of the conventional cell."]}, "run_times": {"this_calculation": ["revPBE+D3 single point, 4 runs (8 atoms): from 4 s (5×5×5 k-mesh, spin-polarised, light settings) to 6 s (5×5×5 k-mesh, light settings) on 4 vCPUs, summing to 20 s.", "revPBE+D3 relaxation (8 atoms, 250 k-points, 5 steps): 7 s on 4 vCPUs (AMD EPYC).", "revPBE+D3 single point with band energies, 3 runs (8 atoms, 250 k-points): from 5 s (bands at 35 k-points) to 8 s (bands at 71 k-points) on 4 vCPUs (AMD EPYC), summing to 20 s.", "s-dftd3, D3 dispersion energies at several volumes (8 atoms): 1 s on 4 vCPUs (Intel Xeon).", "Together these used 3.2 vCPU-minutes."]}}